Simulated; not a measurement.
{"material": "amorphous As₃₈Ge₂₂Te₄₀", "family": "selector and phase-change alloys", "design": {"base": "As", "second": "Ge", "second_percent": 22, "third": "Te", "third_percent": 40, "fourth": null, "fourth_percent": 0}, "nominal_atomic_percent": {"As": 38.0, "Ge": 22.0, "Te": 40.0}, "method": "A learned potential (a NEP) cooled 6 melts of about 100 atoms (starting temperature 1200 K) at 0.7 K/ps, under 0.3 GPa, and another, PET-MAD, annealed them. r²SCAN+rVV10 then relaxed each glass's atoms and volume at 0 K. The melts were cooled under a load, which was chosen to bring six trial glasses near their measured densities. So fast a quench leaves more disorder than a real glass has, and the composition may really crystallise or unmix. VASP then calculated the cells in r²SCAN+rVV10 at one k-point, without spin. A cell counts as relaxed if no force is over 0.15 eV/Å. A learned potential proposes how the ions follow a strain or a field, and directions in which it slides are pinned. That can leave one cell's modulus a fifth too high. The moduli are Voigt's averages, an upper bound. Neighbours are counted within 0.4 Å of the sum of their covalent radii but not across four-membered rings, and their means are over the atoms. The mean bond length averages each kind of bond's median. The formation energy is from the elements' crystals and molecules, whose runs had their own cutoff and k-meshes, with no correction. The electrons' responses are plain r²SCAN's. The spectrum is of independent electrons on a finer mesh, with the empty bands raised by HSE06's shift. Tauc's line is fitted where α is 100,000 to 400,000 per cm. The index is at 1550 nm, from that spectrum alone. The index leaves out the defects' absorption, below the Tauc gap or under 0.25 eV in r²SCAN. A nearly gapless cell's index can be a fifth from the others'.", "check_against_measurements": {"summary": "Against measurements on chalcogenide films and glasses, this method's mean error, and its root-mean-square error in a change, were: density 3% low and 4% (32 cases, and 1 with no value); Young's modulus 14% low and 20% (32 cases); index 7% high and 11% (18 cases); dielectric constant κ 4% high and 24% (8 cases, and 2 with no value); Tauc gap 22% low and 29% (27 cases). Over amorphous materials of all sorts, they were 1% high and 2% for 50 bond lengths, and 1% high and 13% for 53 coordination numbers. Between like materials the Tauc gap did no better than predicting no change. There were too few cases to judge dielectric constant κ. No formation energy or thermal conductivity was compared.", "properties": {"density": {"bar": "met", "least_change_taken_as_resolved": "10%"}, "Young's modulus": {"bar": "missed, with an error in a change of 20%, against a bar of 13% and 44% for predicting no change", "least_change_taken_as_resolved": "22%"}, "refractive index": {"bar": "missed, with an error in a change of 11%, against a bar of 3.5% and 22% for predicting no change", "least_change_taken_as_resolved": "13%"}, "mean bond length": {"bar": "missed, with an error in a change of 2.7% among films, against a bar of 2% and 22% for predicting no change", "least_change_taken_as_resolved": "4%"}, "mean coordination number": {"bar": "missed, with an error in a change of 13% (15% among films), against a bar of 10% and 69% for predicting no change", "least_change_taken_as_resolved": "17%"}}, "failed": {"Tauc gap, between like materials": "an error in a change of 29%, against a bar of 9% and 24% for predicting no change"}}, "remarks": ["Tauc's line is fitted to the cells' mean r²SCAN spectrum of independent electrons, raised by that much, where α is 100,000 to 400,000 cm⁻¹."], "density_g_per_cm3": {"mean": 5.195, "standard_error": 0.032, "cells": 6}, "youngs_modulus_gpa": {"mean": 22.592, "standard_error": 1.006, "cells": 6}, "refractive_index": {"mean": 4.224, "standard_error": 0.133, "cells": 4}, "static_dielectric_constant": {"mean": 21.259, "standard_error": 1.468, "cells": 4}, "tauc_gap_ev": {"mean": 0.7, "standard_error": 0.045, "cells": 4}, "mean_coordination": {"mean": 2.84, "standard_error": 0.007, "cells": 6}, "mean_bond_length_angstrom": {"mean": 2.588, "standard_error": 0.002, "cells": 6}, "formation_energy_ev_per_atom": {"mean": 0.083, "standard_error": 0.001, "cells": 6}, "reuss_lower_bound_on_youngs_modulus_gpa": 20.554, "neighbours": {"As": {"As": {"number": 1.526, "median_distance_angstrom": 2.494}, "Ge": {"number": 0.75, "median_distance_angstrom": 2.483}, "Te": {"number": 0.763, "median_distance_angstrom": 2.644}}, "Ge": {"As": {"number": 1.295, "median_distance_angstrom": 2.483}, "Ge": {"number": 0.242, "median_distance_angstrom": 2.506}, "Te": {"number": 2.197, "median_distance_angstrom": 2.655}}, "Te": {"As": {"number": 0.725, "median_distance_angstrom": 2.644}, "Ge": {"number": 1.208, "median_distance_angstrom": 2.655}, "Te": {"number": 0.225, "median_distance_angstrom": 2.843}}}, "spectrum": {"note": "Near and below the gap it includes the defect states that so fast a quench leaves.", "photon_energy_ev": [0.2, 0.7, 1.2, 1.7, 2.2, 2.7, 3.2, 3.7], "epsilon_2": [0.0, 0.816, 5.707, 10.31, 13.045, 13.98, 14.301, 13.898]}, "notes_on_the_results": {"remarks": ["HSE06's highest filled and lowest empty levels at Γ, which may be a defect's, lie 0.68, 0.69, 0.93, 0.86 eV apart in the cells. It puts the six levels on each side of the gap 0.33 eV further apart, on average, than r²SCAN does.", "The cells' own indices are 4.504, 4.357, 4.133, 3.890, and those cells' mean density is 5.190 g/cm³.", "These cells' mean spectrum absorbs at the index's wavelength (α is about 20,000 cm⁻¹), so that figure is the real part."]}, "run_times": ["melt and quench on a learned NEP in LAMMPS, and an anneal on PET-MAD-S 1.6, 6 runs (100 atoms): 769 to 1,547 s each on 4 vCPUs (AMD EPYC, Intel Xeon).", "r²SCAN+rVV10 relaxation in VASP, 6 runs (100 atoms): 357 to 1,371 s each on 16 vCPUs (AMD EPYC, Intel Xeon).", "r²SCAN response to a field in VASP, 4 runs (100 atoms): 1,432 to 3,310 s each on 16 vCPUs (AMD EPYC, Intel Xeon).", "r²SCAN+rVV10 force constants in VASP, 4 runs (100 atoms): 631 to 1,689 s each on 16 vCPUs (AMD EPYC).", "r²SCAN+rVV10 elastic constants in VASP, 6 runs (100 atoms): 750 to 1,294 s each on 16 vCPUs (AMD EPYC, Intel Xeon).", "HSE06 levels in VASP, 4 runs (100 atoms): 209 to 345 s each on 16 vCPUs (AMD EPYC, Intel Xeon).", "r²SCAN optical spectrum in VASP, 4 runs (100 atoms): 377 to 693 s each on 16 vCPUs (AMD EPYC, Intel Xeon)."]}